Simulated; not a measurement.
{"formula": "Nb2TeSe3", "space_group": "P3m1", "property": "electric field gradients and quadrupole couplings", "method": {"name": "r²SCAN+rVV10", "program": "dft", "known_error": "In our tests on 74 crystals, none a known magnet or with a U, 83 quadrupole couplings lay typically 10% from the measured ones, but small ones can be far off, and in four salts with nearly degenerate d orbitals Fe's Mössbauer splittings were mostly 1.6 to 3 times too large."}, "notes": ["The gradients are for atoms at rest. Vzz is the tensor's principal value of largest size. A coupling is the size of eQVzz/h, for the isotope's tabulated quadrupole moment Q (Stone, IAEA, INDC(NDS)-0833, 2021). A site's number counts its element's sites in the structure's order.", "Spin–orbit coupling is left out, which can move the gradients at and beside Te. In our tests it moved some heavy elements' by next to nothing, and Bi's in Bi₂Se₃ by over half.", "The gradients are those of the magnetic state, whose order, uneven filling of the orbitals or slight distortion can give a site a gradient or an asymmetry that the structure's symmetry forbids. Where it makes a site's atoms differ, the largest is given. An NQR line leaves out the hyperfine field of that order, which would split it.", "The remaining notes are on the crystal's structure and ground state.", "r²SCAN+rVV10 can give a metal moments that are too large, or that the real one lacks, and can choose the wrong order."], "caution": "Some of these results are doubtful; see the notes after them.", "structure": {"cell": {"a": 3.53, "c": 13.151}, "sites": [["Nb", "1a", 0, 0, 0], ["Nb", "1a", 0, 0, 0.4751], ["Te", "1b", "1/3", "2/3", 0.6217], ["Se", "1b", "1/3", "2/3", 0.3538], ["Se", "1c", "2/3", "1/3", 0.1253], ["Se", "1c", "2/3", "1/3", 0.8745]], "relaxed_in": "r²SCAN+rVV10", "starting_structure": "a calculated one from the Open Quantum Materials Database"}, "values": {"sites": {"Nb1": {"Vzz_1e21_V_per_m2": -7.64, "asymmetry": 0.0, "Vzz_axis": "along c", "isotope": "93Nb", "quadrupole_coupling_size_MHz": 59.1, "highest_NQR_line_MHz": 9.85}, "Nb2": {"Vzz_1e21_V_per_m2": -6.35, "asymmetry": 0.0, "Vzz_axis": "along c", "isotope": "93Nb", "quadrupole_coupling_size_MHz": 49.1, "highest_NQR_line_MHz": 8.19}, "Te": {"Vzz_1e21_V_per_m2": -17.1, "asymmetry": 0.0}, "Se1": {"Vzz_1e21_V_per_m2": -1.8, "asymmetry": 0.0}, "Se2": {"Vzz_1e21_V_per_m2": -6.2, "asymmetry": 0.0}, "Se3": {"Vzz_1e21_V_per_m2": -6.91, "asymmetry": 0.0}}}, "ground_state": {"method": "r²SCAN+rVV10", "program": "dft", "energy_above_hull_meV_per_atom": 21, "magnetic_order": "ferromagnetic", "kind_of_order_is_decided_in_this_method": false}, "notes_on_the_results": {"notes": ["By Löwdin's projections, Nb1's d orbitals hold 4.04 electrons, and dxy + dx²−y² − (dxz + dyz)/2 − dz² is −0.03, with z along the axis of Vzz; Nb2's d orbitals hold 4.21 electrons, and dxy + dx²−y² − (dxz + dyz)/2 − dz² is −0.03, with z along the axis of Vzz. These counts move charge from anions to cations, so they compare only between sites with like neighbours, and to about 0.03 electron. A positive imbalance makes Vzz more positive, but uneven p orbitals, which aren't counted, often outweigh it.", "At Te, Se1, Se2 and Se3, a coarser mesh of k-points may change the gradient by up to a quarter, or by 0.04 × 10²¹ V/m² where it is small.", "The remaining notes are on the crystal's structure and ground state.", "The magnetic order is undecided, since the lowest states are too close to rank with confidence."]}, "run_times": {"this_property": ["r²SCAN+rVV10 single point with electric field gradients, 2 runs (6 atoms, spin-polarised): 63 s (1,620 k-points) and 1.8 min (3,703 k-points) on 16 vCPUs (AMD EPYC).", "r²SCAN+rVV10 single point (6 atoms, 784 k-points, spin-polarised): 34 s on 16 vCPUs (AMD EPYC).", "Together these used 55 vCPU-minutes."]}}